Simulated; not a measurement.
{"formula": "TlAg2ZrBr8", "space_group": "P2/m", "property": "relaxed structure and formation energy", "method": {"name": "r²SCAN+rVV10", "program": "our DFT code"}, "notes": ["The values with spin–orbit coupling rest on a further run, with no atom moved. All the others leave it out. In our tests on six compounds, our DFT code and VASP differed by 0.01 eV per atom on average in the coupling's effect on the formation energy.", "The hull is built from a list of measured and predicted phases of these elements, in the same method. Most of those were relaxed by a learned potential and then loosely by DFT, which in a few left the potential's cell as it was.", "In our tests the cohesive energies of 22 transition metals missed by 0.4 eV per atom on average, and a compound carries its elements' errors in proportion.", "Without spin–orbit coupling, which lowers free atoms of Tl, Pb, Bi and Po, the cohesive energy is too high.", "The states at the Fermi level are averaged over about 0.1 eV.", "A label such as Br1 counts that element's sites, in the structure's order.", "Our list of phases has no other structure of this formula, so none was compared."], "caution": "Some of these results are doubtful; see the notes after them.", "structure": {"cell": {"a": 6.31, "b": 8.582, "c": 6.682, "beta": 92.86}, "sites": [["Tl", "1a", 0, 0, 0], ["Ag", "2l", 0.5, 0.251, 0.5], ["Zr", "1b", 0, 0.5, 0], ["Br", "2m", 0.2883, 0, 0.3354], ["Br", "2n", 0.2519, 0.5, 0.3296], ["Br", "4o", 0.2365, 0.2839, 0.8436]], "relaxed_in": "r²SCAN+rVV10", "before_relaxation": {"source": "a calculated one from the Alexandria database", "space_group": "P-1", "cell": {"a": 6.769, "b": 7.312, "c": 8.789, "alpha": 98.95, "beta": 91.84, "gamma": 96.44}, "sites": [["Tl", "1a", 0, 0, 0], ["Ag", "2i", 0.4797, 0.4015, 0.7759], ["Zr", "1b", 0, 0, 0.5], ["Br", "2i", 0.1868, 0.8222, 0.2687], ["Br", "2i", 0.2128, 0.8589, 0.6984], ["Br", "2i", 0.2734, 0.2981, 0.5127], ["Br", "2i", 0.3104, 0.3217, 0.0352]]}}, "values": {"formation_energy_eV_per_atom": -0.942, "energy_above_hull_meV_per_atom": 55, "cohesive_energy_eV_per_atom": 3.15, "band_gap_eV": 0.0, "states_at_fermi_level_per_eV_per_atom": 0.14, "unenhanced_sommerfeld_coefficient_mJ_per_K2_per_mol_of_atoms": 0.34, "density_g_per_cm3": 5.29, "volume_Å3_per_atom": 30.12, "magnetic_order": "none", "formation_energy_with_spin_orbit_eV_per_atom": -0.928, "band_gap_with_spin_orbit_eV": 0.0, "states_at_fermi_level_with_spin_orbit_per_eV_per_atom": 0.14, "dimensions_of_bonding": 3, "is_polar": false, "nearest_neighbours_Å": {"Zr–Br": 2.63, "Ag–Br": 2.74, "Tl–Br": 2.82}, "neighbours": {"Tl": "6 Br (2 at 2.82 and 4 at 3.07 Å) [TlBr₆ octahedron, angles 75 to 105°]", "Ag": "6 Br (2 at 2.74, 2 at 2.85 and 2 at 2.91 Å) [AgBr₆ octahedron, angles 76 to 100°]", "Zr": "6 Br (4 at 2.63 and 2 at 2.65 Å) [ZrBr₆ octahedron]", "Br1": "2 Ag at 2.74 Å and 1 Tl at 2.82 Å", "Br2": "1 Zr at 2.65 Å and 2 Ag at 2.85 Å", "Br3": "1 Zr at 2.63 Å, 1 Ag at 2.91 Å and 1 Tl at 3.07 Å"}, "lowest_mixture_of_other_formulas": [{"formula": "Ag5Br6", "space_group": "C2/m", "share_of_atoms": 0.367, "formation_energy_eV_per_atom": -0.418, "structure_is_from": "Alexandria"}, {"formula": "ZrBr4", "space_group": "P2/c", "share_of_atoms": 0.271, "formation_energy_eV_per_atom": -1.582, "structure_is_by_analogy": true}, {"formula": "Tl2ZrBr6", "space_group": "P2_1/c", "share_of_atoms": 0.263, "formation_energy_eV_per_atom": -1.362, "structure_is_from": "Alexandria"}, {"formula": "TlBr3", "space_group": "C2/m", "share_of_atoms": 0.1, "formation_energy_eV_per_atom": -0.577, "structure_is_by_analogy": true}], "energy_above_that_mixture_meV_per_atom": 55}, "notes_on_the_results": {"notes": ["DFT reaches this structure both by itself and after a learned potential has taken the relaxation's first steps. No distortion of lower symmetry was looked for, except any that an order of spins or orbitals brings, so the crystal may be unstable against one.", "The crystal's relaxation began in space group P-1 with 12 atoms in the primitive cell, and ended within 0.03 Å of the higher symmetry of space group P2/m.", "Through its 6 Br, Tl shares edges with 2 Zr, and corners with 8 Ag. Through its 6 Br, Ag shares edges with 2 Ag, and corners with 4 Tl and 4 Zr. Through its 6 Br, Zr shares edges with 2 Tl, and corners with 8 Ag.", "The formation energy is relative to hcp Tl, fcc Ag, ω-Zr (lower in r²SCAN+rVV10 than its usual form) and solid Br₂.", "No lower state came from starting with parallel or opposed spins.", "Its Fermi level lies about 0.6 eV below a gap of about 1.0 eV, with 1 hole between them for every 12 atoms.", "In our runs, under 1% of the halogen-rich crystals that began from a measured structure were metals without moments. So the real crystal may distort, split its valences or take moments, and have a gap, though HSE06 seldom opened one in such a metal's own structure."], "on_the_method": {"known_error": "On compounds with a large volume per atom in our tests, it missed measured formation enthalpies by 0.06 eV per atom and volumes by 1.7% on average. Its competing phases and elements may have used any of our builds. Put on one zero, their energies agreed within 0.13 meV per atom in nine of ten, but about one magnetic run in fifty ended in another state."}}, "run_times": {"relaxation_and_ground_state": ["The learned potential PET-MAD, first guess at the structure, which DFT may not use (12 atoms): 19 s on 4 vCPUs (AMD EPYC).", "Our DFT code, r²SCAN+rVV10 single point, 11 runs: from 6 s (12 atoms, 24 k-points, spin-polarised) to 37 s (24 atoms, 32 k-points, spin-polarised, light settings) on 16 vCPUs, summing to 2.5 min.", "Our DFT code, r²SCAN+rVV10 relaxation, 5 runs (12 atoms): from 9 s (48 k-points, 2 steps) to 68 s (108 k-points, 13 steps) on 16 vCPUs, summing to 2.5 min.", "Our DFT code, r²SCAN+rVV10 single point with band energies (12 atoms, 126 k-points, bands at 314 k-points): 30 s on 16 vCPUs (Intel Xeon).", "Our DFT code, r²SCAN+rVV10 single point with density of states (12 atoms, 60 k-points, 480-point k-mesh for the density of states): 15 s on 16 vCPUs (Intel Xeon).", "Our DFT code, r²SCAN+rVV10+SOC single point with density of states (12 atoms, 60 k-points, 480-point k-mesh for the density of states): 82 s on 16 vCPUs (Intel Xeon).", "Together these used 1.9 vCPU-hours."]}}